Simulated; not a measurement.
{"formula": "ZnCoO(PO4)", "space_group": "P-1", "property": "altermagnetism and spin splitting", "method": {"name": "r²SCAN+U (U = 2.3 eV on Co)", "program": "dft", "known_error": "Its classing of a given order agreed with a second analysis for all 137 antiferromagnets in our tests, so it is as sure as the calculated order and structure."}, "notes": ["These values belong to the calculated collinear order, which may well not be the real one, and another order would have others.", "The remaining notes are on the crystal's structure and ground state.", "In our tests on oxides, the gap in r²SCAN with a U missed measured ones by 0.5 eV on average, and was about as often too wide as too narrow.", "r²SCAN+U can choose the wrong magnetic order, or give one to a crystal that really has none."], "structure": {"cell": {"a": 5.28, "b": 5.418, "c": 6.813, "alpha": 106.87, "beta": 106.44, "gamma": 98.28}, "sites": [["Zn", "2i", 0.2584, 0.634, 0.2439], ["Co", "1a", 0, 0, 0], ["Co", "1b", 0, 0, 0.5], ["P", "2i", 0.3263, 0.6091, 0.7414], ["O", "2i", 0.0948, 0.9313, 0.2538], ["O", "2i", 0.1402, 0.6565, 0.8814], ["O", "2i", 0.2479, 0.7267, 0.5614], ["O", "2i", 0.312, 0.3057, 0.6467], ["O", "2i", 0.3697, 0.2874, 0.1165]], "relaxed_in": "r²SCAN+U (U = 2.3 eV on Co)", "starting_structure": "a calculated one from the Alexandria database"}, "values": {"is_altermagnet": false, "largest_spin_moment_within_a_sphere_μB": 2.88}, "ground_state": {"method": "r²SCAN+U", "program": "dft", "energy_above_hull_meV_per_atom": 66, "magnetic_order": "antiferromagnetic", "kind_of_order_is_decided_in_this_method": false}, "notes_on_the_results": {"notes": ["In the calculated order, spins are parallel out to 3.41 Å, and opposed in all of the Co1–Co1 pairs at 5.28 Å and in all of the Co2–Co2 pairs at 5.28 Å. An element's sites are numbered as they come in the structure. The real crystal's pattern can be another.", "It isn't an altermagnet, since a translation takes one spin's atoms to the other's, which makes the two spins' bands the same at every k-point. None of the orders that were searched is one."]}}